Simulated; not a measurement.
{"formula": "InPS4", "space_group": "I-4", "property": "vacancy", "of": {"defect": "P vacancy", "charge": 0}, "method": {"name": "r²SCAN supercell, relaxed in a fixed cell", "program": "dft", "known_error": "In 25 pure metals the vacancy's energy was 0.3 eV from the measured one on average and up to 1.1 eV off, and five vacancies other than O's in compounds with a gap were 0.2 to 1.1 eV too low; no alloy or metallic compound was checked, and of magnetic compounds only two oxides, whose O vacancies were 0.3 and 0.9 eV too high."}, "notes": ["It is in a supercell of 60 atoms that repeats every 10.7 Å.", "In the compound the chemical potential of P is at most its element's, and wherever it is lower, the vacancy costs less by as much.", "Only the neutral defect was calculated, though in a crystal with a gap a charged one may cost less.", "The remaining notes are on the crystal's structure and ground state.", "The gap in r²SCAN is typically 20 to 30% too narrow, by our tests."], "caution": "The crystal's structure or ground state is in some doubt; see the notes after the results.", "values": {"formation_energy_with_its_atom_put_in_its_element_eV": 3.32, "the_same_with_no_atom_moved_eV": 7.22, "element_as": "black P (space group Cmce; measured enthalpies usually start from red P or else from white P, which lies higher)", "change_of_net_moment_muB": 1.0}, "structure": {"cell": {"a": 5.757, "c": 9.043}, "sites": [["In", "2a", 0, 0, 0], ["P", "2c", 0, 0.5, 0.25], ["S", "8g", 0.1953, 0.2688, 0.3693]], "relaxed_in": "r²SCAN", "starting_structure": "a measured one from the Crystallography Open Database"}, "ground_state": {"method": "r²SCAN", "program": "dft", "energy_above_hull_meV_per_atom": 0, "magnetic_order": "none"}, "notes_on_the_results": {"notes": ["Relaxing moves the nearest atoms: 4 S by 0.03 to 0.55 Å inwards. That counts only the distance from the site, and the whole move is up to 1.03 Å. The distances that shorten by 0.4 Å or more, to under 3.6 Å, are 2 S–S from 3.48 to 2.04 Å, 2 In–S from 4.38 to 3.48 Å and 3 S–S from 3.59 to 3.08 Å.", "The crystal's gap in r²SCAN is 2.87 eV, and the vacancy leaves 2.0 electrons in it, about 0.4 eV above the valence band, and 1.0 empty states in it, about 1.1 eV above the valence band.", "A learned potential (PET-OMat) gave DFT its first guess. It also pushed the atoms around this vacancy to look for other minima, and the lowest that it reached in that way led DFT to a higher form. From the undistorted crystal, DFT reached the same energy. Five further starting structures for DFT had a new bond or two between the vacancy's anions, or one anion moved into the empty site. Those gave no clearly lower form. Also relaxed: the same site from a starting structure with bonded anions, 0.19 eV higher (its largest move is S's 1.43 Å, its shortest new contact is S–S at 2.03 Å and its highest filled level lies about 0.6 eV above the valence band); the same site from a starting structure with an anion in the empty site, 0.20 eV higher (its largest move is S's 1.99 Å, its shortest new contact is S–S at 2.05 Å and its highest filled level lies about 0.9 eV above the valence band); the same site from a pushed guess, 0.58 eV higher (its largest move is S's 1.98 Å, its shortest new contact is S–S at 2.05 Å and its highest filled level lies about 1.5 eV above the valence band).", "The remaining notes are on the crystal's structure and ground state.", "Learned potentials relaxed some other structures of this formula and put them higher, and DFT didn't calculate them, so one may still be lower."]}, "run_times": {"this_property": ["The learned potential PET-OMat, relaxations of a supercell with a vacancy (59 atoms, 1 defect position): 46 s on 16 vCPUs (Intel Xeon).", "r²SCAN relaxation in a fixed cell, 17 runs (4 k-points): from 17 s (60 atoms, 5 steps) to 59 s (59 atoms, spin-polarised, 10 steps) on 16 vCPUs (AMD EPYC), summing to 10 min.", "r²SCAN single point, 18 runs (59 atoms, spin-polarised): from 17 s (4 k-points) to 45 s (12 k-points) on 16 vCPUs, summing to 6.9 min.", "r²SCAN single point, 2 runs (6 atoms): 6 s (40 k-points) and 10 s (120 k-points) on 4 vCPUs (AMD EPYC).", "Together these used 4.8 vCPU-hours.", "Its runs, timed or not, include those on the perfect crystal, but not any shared ones behind its element's energy."]}}